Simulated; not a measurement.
{"formula": "RbZnUTe3", "space_group": "P2_1/m", "property": "Bader charges", "method": {"name": "r²SCAN+rVV10, with Bader's analysis of the density", "program": "our DFT code", "known_error": "In our tests on over 100 crystals, our DFT code's and VASP's mean charges of an element differed by 0.01 e in the median, and by about 0.3 e at most, in perchlorates, where our DFT code's match a calculation with all the electrons."}, "notes": ["Sites are numbered by element in the order of the structure's list, and are given only where an element's atoms differ by 0.05 e or more.", "A Bader charge is not an oxidation state: in a salt it's usually smaller, and in an alloy it also counts how the atoms share the space.", "Our own script averages the atoms' charges, and gives any maximum of the density on a bond between two like atoms of a non-metal or metalloid to those atoms.", "The values leave out spin–orbit coupling.", "The remaining notes are on the crystal's structure and ground state.", "A partly filled 5f shell has several states in r²SCAN, and a calculation can end in one that is up to 0.1 eV per atom above the lowest, with another gap and another ranking of the magnetic orders.", "The ground state's moments on uranium are the spins alone, without the orbital moments that spin–orbit coupling brings. The real moments on uranium, and their order, may be quite different, or they may vanish.", "With spin–orbit coupling a gap in r²SCAN+rVV10 is usually too narrow, so it needn't be nearer the real one than the gap without.", "r²SCAN+rVV10 can choose the wrong magnetic order, or give one to a crystal that really has none."], "caution": "The crystal's structure or ground state is in some doubt; see the notes after the results.", "structure": {"cell": {"a": 9.925, "b": 4.443, "c": 10.439, "beta": 107.97}, "sites": [["Rb", "2e", 0.2095, 0.25, 0.2473], ["Zn", "2e", 0.0835, 0.25, 0.6131], ["U", "2e", 0.6737, 0.25, 0.1402], ["Te", "2e", 0.1011, 0.25, 0.8677], ["Te", "2e", 0.5363, 0.25, 0.8265], ["Te", "2e", 0.8034, 0.25, 0.4664]], "relaxed_in": "r²SCAN+rVV10", "starting_structure": "a calculated one from the Alexandria database"}, "values": {"mean_charges_e": {"Rb": 0.8, "Zn": 0.55, "U": 1.69, "Te": -1.01}, "charges_of_unlike_sites_e": {"Te1": -1.01, "Te2": -1.19, "Te3": -0.84}, "mean_basin_volumes_Å3": {"Rb": 29.2, "Zn": 16.3, "U": 24.1, "Te": 47.2}}, "ground_state": {"method": "r²SCAN+rVV10", "program": "our DFT code", "energy_above_hull_meV_per_atom": 36, "magnetic_order": "ferromagnetic"}, "notes_on_the_results": {"notes": ["The basins leave out 4% of the cell, where the density is under 0.001 electrons per bohr³.", "The remaining notes are on the crystal's structure and ground state.", "The gap depends on the magnetic order: on the k-points of the final runs in r²SCAN+rVV10, an order with opposed spins at +1.2 meV per U has a gap about 0.3 eV wider than the given order's.", "In r²SCAN+rVV10, a gap as narrow as this crystal's is often half the real one, or less."]}, "run_times": {"this_property": ["Our DFT code, r²SCAN+rVV10 single point with Bader charges (12 atoms, 120 k-points, spin-polarised): 94 s on 16 vCPUs (Intel Xeon)."]}}